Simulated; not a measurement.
{"series": "A molecule breaks one of a surface atom's bonds (the etchant: H₂O; the proton's relay: none; the surface: amorphous SiO₂ with 1.4 free OH per nm²; the site: 1; the atom's end groups at first: (OH); the kind of bond: one to the solid; the earlier steps' gas: H₂O)", "what_changes": "the number of earlier steps on that atom", "about": "These values are gathered from the members' own records, and the series may have further members that aren't given here. A pair of members is compared in the methods that have both. The methods disagree on it if two put it in opposite orders, each by more than any stated margin, and it's otherwise too close to tell if one is within that margin. Signs are counted likewise. A percentage is null where the mean size is within the margin. Agreement between methods doesn't show that they're right.", "quantities": [{"quantity": "the barrier from the lowest earlier minimum on the surface to the saddle, in eV"}, {"quantity": "the largest rise on the whole way from the reactants to the products, any desorption included, in eV"}, {"quantity": "the saddle's energy from the gas, in eV", "methods_and_checks": ["Plane-wave PAW DFT on slabs in VASP 6.6.1, with no zero-point terms. A learned potential proposed the structures, r²SCAN+rVV10 converged them, and any other method is a single point on those. Where 17 saddles from the same search were set against experiments, mostly for small molecules on silicon and metals, r²SCAN+rVV10's energy from the gas was off by 0.38 eV on average (70% of their mean size), and too low in 16. Against seven measured activation energies of eliminations from silanes, halodisilanes and germanes in the gas, r²SCAN+rVV10 with zero-point terms was off by 0.18 eV on average (8%), and missed our mark on the changes between like reactions (0.28 eV off, or about 100% of their mean size). On those molecules ωB97M-V (7%) and CCSD(T) (5%) met our marks. The highest step of one atom's removal didn't predict the measured activation energies of eight whole etches of Si and SiO₂, and missed our mark. Three of those, all by halogens or their atoms, had a stage for which no path to a stable product was found, and the other five were off by 0.8 eV on average (about 80%). These checks, and any counts of repeated searches, are from calculations in our DFT code, another code. The quickest 26 of 28 steps that were searched afresh in both codes had the same sort of outcome, though in one a search found only a part of the path. Their r²SCAN+rVV10 barriers and other energies differed by a mean 0.018 eV (under 2%), and by at most 0.05 eV but for two reaction energies (0.13 and 0.28 eV), whose searches probably found different products. The other 2 weren't compared. RPBE has no dispersion term, so can put a state that dispersion binds, as it does a large adsorbed molecule, far too high. The methods' agreement is therefore also counted without it. A value “on a cluster” is a hybrid's on the slab, corrected to the named method on a cluster that is cut from it, and so isn't independent of that hybrid's."], "agreement": {"margin": 0.03, "all methods but RPBE and ωB97M-V on a cluster and CCSD(T) on a cluster": {"on_each_pair's_order": {"agree": 2, "disagree": 0, "too_close_to_tell": 1}}, "all methods": {"on_each_pair's_order": {"agree": 2, "disagree": 0, "too_close_to_tell": 1}}, "HSE06-D3(BJ) against r²SCAN+rVV10": {"on_each_pair's_order": {"agree": 3, "disagree": 0}, "mean_difference": 0.14, "mean_absolute_difference_as_percent_of_the_mean_size": 22.6}, "rev-vdW-DF2 against r²SCAN+rVV10": {"on_each_pair's_order": {"agree": 2, "disagree": 0, "too_close_to_tell": 1}, "mean_difference": 0.0333, "mean_absolute_difference_as_percent_of_the_mean_size": 7.5}, "RPBE against r²SCAN+rVV10": {"on_each_pair's_order": {"agree": 3, "disagree": 0}, "mean_difference": 0.67, "mean_absolute_difference_as_percent_of_the_mean_size": 108.1}, "ωB97M-V on a cluster against r²SCAN+rVV10": {"on_each_pair's_order": {"agree": 2, "disagree": 0, "too_close_to_tell": 1}, "mean_difference": 0.14, "mean_absolute_difference_as_percent_of_the_mean_size": 22.6}}}, {"quantity": "the adsorption energy, in eV"}, {"quantity": "the reaction energy, in eV", "methods_and_checks": ["Plane-wave PAW DFT on slabs in VASP 6.6.1, with no zero-point terms. A learned potential proposed the structures, r²SCAN+rVV10 converged them, and any other method is a single point on those. Where 17 saddles from the same search were set against experiments, mostly for small molecules on silicon and metals, r²SCAN+rVV10's energy from the gas was off by 0.38 eV on average (70% of their mean size), and too low in 16. Against seven measured activation energies of eliminations from silanes, halodisilanes and germanes in the gas, r²SCAN+rVV10 with zero-point terms was off by 0.18 eV on average (8%), and missed our mark on the changes between like reactions (0.28 eV off, or about 100% of their mean size). On those molecules ωB97M-V (7%) and CCSD(T) (5%) met our marks. The highest step of one atom's removal didn't predict the measured activation energies of eight whole etches of Si and SiO₂, and missed our mark. Three of those, all by halogens or their atoms, had a stage for which no path to a stable product was found, and the other five were off by 0.8 eV on average (about 80%). These checks, and any counts of repeated searches, are from calculations in our DFT code, another code. The quickest 26 of 28 steps that were searched afresh in both codes had the same sort of outcome, though in one a search found only a part of the path. Their r²SCAN+rVV10 barriers and other energies differed by a mean 0.018 eV (under 2%), and by at most 0.05 eV but for two reaction energies (0.13 and 0.28 eV), whose searches probably found different products. The other 2 weren't compared. RPBE has no dispersion term, so can put a state that dispersion binds, as it does a large adsorbed molecule, far too high. The methods' agreement is therefore also counted without it. A value “on a cluster” is a hybrid's on the slab, corrected to the named method on a cluster that is cut from it, and so isn't independent of that hybrid's."], "agreement": {"margin": 0.03, "all methods but RPBE and ωB97M-V on a cluster": {"on_each_pair's_order": {"agree": 3, "disagree": 0}}, "all methods": {"on_each_pair's_order": {"agree": 3, "disagree": 0}}, "HSE06-D3(BJ) against r²SCAN+rVV10": {"on_each_pair's_order": {"agree": 3, "disagree": 0}, "mean_difference": 0.0233, "mean_absolute_difference_as_percent_of_the_mean_size": 3.8}, "rev-vdW-DF2 against r²SCAN+rVV10": {"on_each_pair's_order": {"agree": 3, "disagree": 0}, "mean_difference": 0.07, "mean_absolute_difference_as_percent_of_the_mean_size": 12.1}, "RPBE against r²SCAN+rVV10": {"on_each_pair's_order": {"agree": 3, "disagree": 0}, "mean_difference": 0.1, "mean_absolute_difference_as_percent_of_the_mean_size": 65.1}}}]}